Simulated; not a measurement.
{"formula": "Ti3Mo2Ir", "space_group": "Cmmm", "property": "relaxed structure and formation energy", "method": {"name": "r²SCAN", "program": "dft", "known_error": "On alloys and other crystals with few anions or none in our tests, it missed measured formation enthalpies by 0.05 eV per atom and volumes by 1.5% on average. Its competing phases and elements may have used any of our builds. Put on one zero, their energies agreed within 0.13 meV per atom in nine of ten, but about one magnetic run in fifty ended in another state."}, "notes": ["A learned potential took the relaxation's first steps, and DFT finished it. No distortion of lower symmetry was looked for, except any that an order of spins or orbitals brings, so the crystal may be unstable against one.", "The values with spin–orbit coupling rest on a further run, with no atom moved. All the others leave it out.", "The hull is built from a list of measured and predicted phases of these elements, in the same method. Most of those were relaxed by a learned potential and then loosely by DFT, which in a few left the potential's cell as it was.", "In our tests the cohesive energies of 22 transition metals missed by 0.4 eV per atom on average, and a compound carries its elements' errors in proportion.", "The states at the Fermi level are averaged over about 0.1 eV.", "A label such as Ti1 counts that element's sites, in the structure's order.", "The formation energy is relative to ω-Ti (lower in r²SCAN than its usual form), bcc Mo and fcc Ir.", "Our list of phases has no other structure of this formula, so none was compared."], "structure": {"cell": {"a": 4.476, "b": 13.285, "c": 3.085}, "sites": [["Ti", "2a", 0, 0, 0], ["Ti", "4i", 0, 0.3338, 0], ["Mo", "4j", 0, 0.1665, 0.5], ["Ir", "2c", 0.5, 0, 0.5]], "relaxed_in": "r²SCAN", "before_relaxation": {"source": "a calculated one from the Alexandria database", "space_group": "Cmmm", "cell": {"a": 4.481, "b": 13.327, "c": 3.106}, "sites": [["Ti", "2a", 0, 0, 0], ["Ti", "4i", 0, 0.3337, 0], ["Mo", "4j", 0, 0.1663, 0.5], ["Ir", "2c", 0.5, 0, 0.5]]}}, "values": {"formation_energy_eV_per_atom": -0.449, "energy_above_hull_meV_per_atom": 49, "cohesive_energy_eV_per_atom": 5.86, "band_gap_eV": 0.0, "states_at_fermi_level_per_eV_per_atom": 0.84, "unenhanced_sommerfeld_coefficient_mJ_per_K2_per_mol_of_atoms": 1.98, "density_g_per_cm3": 9.55, "volume_Å3_per_atom": 15.29, "magnetic_order": "none", "formation_energy_with_spin_orbit_eV_per_atom": -0.449, "band_gap_with_spin_orbit_eV": 0.0, "states_at_fermi_level_with_spin_orbit_per_eV_per_atom": 0.83, "dimensions_of_bonding": 3, "is_polar": false, "nearest_neighbours_Å": {"Ti–Ir": 2.69, "Ti–Mo": 2.7}, "neighbours": {"Ti1": "4 Mo at 2.70 Å, 4 Ir at 2.72 Å and 6 Ti (2 at 3.08 and 4 at 3.14 Å)", "Ti2": "2 Ir at 2.69 Å, 6 Mo (2 at 2.70 and 4 at 2.72 Å) and 6 Ti (2 at 3.08, 2 at 3.14 and 2 at 3.16 Å)", "Mo": "8 Ti (4 at 2.70 and 4 at 2.72 Å), 4 Mo (2 at 3.08 and 2 at 3.15 Å) and 2 Ir at 3.15 Å", "Ir": "8 Ti (4 at 2.69 and 4 at 2.72 Å), 2 Ir at 3.08 Å and 4 Mo at 3.15 Å"}, "lowest_mixture_of_other_formulas": [{"formula": "Ti3MoIr", "space_group": "Cmcm", "share_of_atoms": 0.417, "formation_energy_eV_per_atom": -0.563, "structure_is_from": "Alexandria"}, {"formula": "Ti2MoIr", "space_group": "Fm-3m", "share_of_atoms": 0.333, "formation_energy_eV_per_atom": -0.68, "structure_is_from": "the Materials Project"}, {"formula": "TiMo2", "space_group": "I4/mmm", "share_of_atoms": 0.25, "formation_energy_eV_per_atom": -0.147, "structure_is_from": "OQMD"}], "energy_above_that_mixture_meV_per_atom": 49}, "notes_on_the_results": {"notes": ["No lower state came from starting with parallel or opposed spins."]}, "run_times": {"relaxation_and_ground_state": ["The learned potential PET-MAD, first guess at the structure, which DFT may not use (6 atoms): 15 s on 4 vCPUs (AMD EPYC).", "r²SCAN single point, 19 runs: from 8 s (6 atoms, 336 k-points, light settings) to 34 s (12 atoms, 192 k-points, spin-polarised, light settings) on 4 vCPUs (AMD EPYC), summing to 4.7 min.", "r²SCAN single point (12 atoms, 168 k-points, spin-polarised, light settings): 12 s on 16 vCPUs (AMD EPYC).", "r²SCAN relaxation (6 atoms, 384 k-points, 6 steps): 19 s on 4 vCPUs (AMD EPYC).", "r²SCAN relaxation (6 atoms, 936 k-points, 6 steps): 13 s on 16 vCPUs (AMD EPYC).", "r²SCAN single point with band energies (6 atoms, 486 k-points, bands at 375 k-points): 8 s on 16 vCPUs (AMD EPYC).", "r²SCAN single point with density of states (6 atoms, 256 k-points, 2,048-point k-mesh for the density of states): 24 s on 4 vCPUs (AMD EPYC).", "r²SCAN+SOC single point with density of states (6 atoms, 256 k-points, 2,048-point k-mesh for the density of states): 19 s on 16 vCPUs (AMD EPYC).", "Together these used 37 vCPU-minutes."]}}